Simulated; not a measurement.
{"formula": "WS2", "space_group": "P6_3/mmc", "property": "point defect", "of": {"defect": "Ge on S's site"}, "method": {"name": "HSE06 supercell at one k-point, with the atoms relaxed from where r²SCAN+rVV10 left them after a search in PBEsol, and corrected for its size, with r²SCAN+rVV10's changes of energy in a larger supercell of 114 atoms", "program": "VASP 6.6.1, with our DFT code for the band gap and the permittivities, and pydefect 0.10.1 for the correction", "known_error": "This sort of defect wasn't checked systematically, but donors' levels deeper than 0.1 eV were 0.3 eV from measured ones on average, and anion vacancies' 0.5 eV; those tests had no larger supercell and no relaxation in the hybrid. This method failed a later check on impurities of many sorts, though it would have passed without the cases in Ge. It missed 11 of 52 measured levels, and we allowed at most a fifth. With each missed one put at a band edge, it was off by 17% of the gap on average, and a guess of mid-gap by 24%. That leaves out 54 more, which it hadn't settled or hadn't been run for. Of the 33 in hosts other than Ge it missed 2, and was off by 9%, against that guess's 24%."}, "notes": ["Charges from +2 to −2 were calculated, in a supercell of 54 atoms whose images lie 9.5 Å apart. There, at one mean-value k-point, away from Γ, VASP relaxed 20 defect structures with PBEsol, and then, with r²SCAN+rVV10, the best at each charge that the defect held. A relaxation stops, often at its first step in the second functional, once it is predicted to gain under 4 meV more in the first or 8 meV in the second, and that gain is counted. One that runs out of steps may have up to 50 meV left. The size correction (after Kumagai and Oba) uses a static permittivity of 5.4 to 13.3 by axis.", "Each charge's spin was chosen at a k-point that splits degenerate levels, and in PBEsol unless another came close there, so a higher one may be the true one. Only the nearest neighbours are listed, so longer bonds may be left out.", "The remaining notes are on the crystal's structure and ground state.", "The gap in r²SCAN+rVV10 is typically 20 to 30% too narrow, by our tests."], "caution": "Some of these results are doubtful; see the notes after them.", "values": {"host_band_gap_eV": 1.59, "stable_charges": [0, -1, -2], "transition_levels": [{"charges": "0/-1", "above_valence_band_eV": null, "below_conduction_band_eV": null}, {"charges": "-1/-2", "above_valence_band_eV": 1.14, "below_conduction_band_eV": 0.44}], "capture_of_a_carrier": {"charge_before": -2, "captures": "hole", "zero_phonon_line_eV": 1.14, "relaxation_energy_eV": 0.14, "mean_phonon_energy_meV": 23, "huang_rhys_factor": 6.2, "classical_barrier_to_nonradiative_capture_eV": 1.76, "emission_peak_if_radiative_eV": 1.0, "emission_width_at_300_K_eV": 0.21}}, "structure": {"cell": {"a": 3.17, "c": 12.492}, "sites": [["W", "2c", "1/3", "2/3", 0.25], ["S", "4f", "1/3", "2/3", 0.6249]], "relaxed_in": "r²SCAN+rVV10", "starting_structure": "a measured one from the Crystallography Open Database"}, "ground_state": {"method": "r²SCAN+rVV10", "program": "our DFT code", "energy_above_hull_meV_per_atom": 0, "magnetic_order": "none"}, "notes_on_the_results": {"notes": ["VASP then relaxed the perfect cell and five of the defect's structures in HSE06, on the same lattice but without dispersion forces. The perfect cell's atoms moved by up to 0.02 Å, which gained 0.13 eV, and the defect's structures were given the same moves beforehand. The valence-band top is the perfect cell's highest level, moved by r²SCAN's step from its k-point to the true top. The gap of 1.59 eV is HSE06's by our DFT code on r²SCAN's structure, plus the 0.01 eV by which relaxing widened it at the cell's k-point. These values leave out spin–orbit coupling, which narrows the ground state's gap by 0.05 eV.", "A carrier that is widely spread in r²SCAN isn't shown to be localised in the hybrid. In so small a cell its exchange with itself and the size correction then make its level too deep, so that isn't settled. In our tests such acceptors came out 0.15 to 0.35 eV deeper than measured.", "With r²SCAN+rVV10, VASP also relaxed the states that are stable or nearly so in a larger supercell, of 114 atoms whose images lie 13.8 Å apart, and corrected them likewise. That changed their energies by +0.03 eV at +1, +0.02 eV at 0, −0.09 eV at −1 and −0.07 eV at −2. HSE06 wasn't run in that cell, and its energies at those charges are given the same changes. A still larger cell might move a level by up to as much again, either way.", "As the Fermi level rises through the gap, the defect's charge goes from 0 to −1, then −2. (0/−1) isn't settled, and came out 0.24 eV above the valence-band top and 1.34 eV below the conduction-band bottom. (−1/−2) lies 1.14 eV above the valence-band top and 0.44 eV below the conduction-band bottom. No positive state was found to be stable in the gap (though the crossing (+1/0) lies only 0.15 eV inside the valence band).", "Counting from the valence-band top, the study from r²SCAN+rVV10's energies, in HSE06's gap of 1.58 eV on r²SCAN's structure, has (0/−1) at 0.04 eV; (−1/−2) at 1.03 eV.", "At a charge of −2, it has 3 W at 2.60 Å, where S had 3 W at 2.40 Å, and lies 0.3 Å off the site. At a charge of −1, with one unpaired electron and 39% of the atoms' spin on one Ge, it has 3 W at 2.52 Å, where S had 3 W at 2.40 Å. At a charge of 0, with two unpaired electrons and 66% of the atoms' spin on one Ge and two W, it has 3 W at 2.52 to 2.62 Å, where S had 3 W at 2.40 Å, and lies 0.3 Å off the site.", "In HSE06 some of the charge is in a band at a charge of +2, so that state is left out.", "The defect's own relaxation in HSE06 gained 0.00 eV at +1, 0.01 eV at 0, 0.01 eV at −1 and 0.00 eV at −2.", "At a charge of −2 the defect can capture a hole from the valence-band top, which frees 1.14 eV. The atoms then move, by 1.8 amu^½ Å in mass-weighted distance, and give 0.14 eV to phonons, so the emission peaks at 1.00 eV. By the forces that set off that motion, the phonons' mean energy is 23 meV, and so the Huang–Rhys factor is 6.2. That makes the band 0.13 eV wide at half its height in the cold, and 0.21 eV at 300 K. The two states' parabolas cross 1.8 eV up, which is the classical barrier to capture without light. Any error in HSE06's gap passes into these energies. Stiff modes rule the phonons' mean energy, so the Huang–Rhys factor is a lower bound. In our one test, HSE06 put the emission of C in GaN 0.6 eV too low.", "The functionals r²SCAN+rVV10 and HSE06 agree that this defect can turn negative (an acceptor level), and that it is stable at a charge of 0, −1 and −2. A level counts here however deep it is, and needn't dope the crystal. The one level that can be compared is (−1/−2): r²SCAN+rVV10 and HSE06 put it 65% and 72% of the way up their gaps, and differ by 7% of the gap. Levels that aren't settled in HSE06 are left out of this comparison, and the functionals may differ more on those. These results aren't independent: the hybrid starts from r²SCAN+rVV10's structures and spins and tries no other charge, and r²SCAN+rVV10 takes HSE06's band edges. The defect wasn't calculated in DD-RSH-CAM.", "Across a series of dopants on S's site in this crystal, r²SCAN+rVV10 and HSE06 agree on the trend of the levels that both give as values. Among 6 dopants, 13 pairs of those levels have the same charges and lie at least 5% of the gap apart in some functional, and both put 13 of these pairs in the same order. That leaves out any level that one of them doesn't settle, on which they may agree less. On whether a dopant can turn positive, negative, both or neither anywhere in the gap, they agree for 9 of the 9 whose stable charges both give. DD-RSH-CAM has too few of those levels to be compared."]}, "run_times": {"this_property": ["Our DFT code, r²SCAN single point, 2 runs (6 atoms): 5 s (98 k-points) and 5 s (432 k-points) on 4 vCPUs (AMD EPYC).", "Our DFT code, r²SCAN single point with band energies, 4 runs (6 atoms): from 4 s (98 k-points, bands at 7 k-points) to 5 s (98 k-points, bands at 21 k-points) on 4 vCPUs (AMD EPYC), summing to 18 s.", "Our DFT code, HSE06 single point with band energies (6 atoms, 243 k-points, bands at 4 k-points): 33 s on 16 vCPUs (AMD EPYC).", "Our DFT code, r²SCAN DFPT Γ-point phonons, permittivity and Born charges with their ground state (6 atoms, 243 k-points, further k-points of its own for the field's response): 18 s on 16 vCPUs (AMD EPYC).", "pydefect, finite-size charge corrections, 31 runs: 2 to 4 s each on 4 vCPUs (AMD EPYC), summing to 77 s.", "Its runs, timed or not, include those on the perfect crystal, and the semilocal search for the defect's structures."]}}